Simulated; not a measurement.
{"formula": "Y2CuO4", "space_group": "I4/mmm", "property": "infrared spectrum", "method": {"name": "r²SCAN, from the harmonic vibrations at Γ and the Born charges, with those charges from Berry phases, and with the electronic permittivity in HSE06", "program": "dft", "known_error": "In our tests of r²SCAN on 200 measured infrared and Raman lines of 41 crystals, half of the frequencies were within 1.6% and nine in ten within 7%, soft ones worst, but no intensity was compared with a measurement; none of those tests was on a magnet."}, "notes": ["In our tests HSE06's electronic permittivity was 5% below the measured one in MnO, and 7 to 25% below PBEsol+U's in four oxides.", "Only a few kinds of bond are examined in naming a mode's motion, so it may also stretch others.", "The magnetic order has less symmetry than the atoms, and the modes are averaged over its domains, so any splitting that it causes is left out.", "The lines are at their harmonic, transverse frequencies. Stability away from Γ wasn't calculated. Intensities are areas, averaged over directions and for a mole of the formula as it's written. A relative one has the largest as 100, and is null where symmetry forbids the line. Brackets give the direction of the field that is absorbed. Only the main shares of the kinetic energy are given.", "The remaining notes are on the crystal's structure and ground state.", "r²SCAN can choose the wrong magnetic order, or give one to a crystal that really has none."], "caution": "Some of these results are doubtful; see the notes after them.", "values": {"infrared_active_lines": 7, "strongest_line_cm-1": 294, "its_intensity_km_per_mol": 1504, "total_intensity_km_per_mol": 5474, "highest_polar_longitudinal_frequency_cm-1": 701, "lines": [{"frequency_cm-1": 108, "symmetry": "Eu (⊥ c)", "relative_intensity": 18, "raman_active": false, "kinetic_energy": "Cu 40%, O 33%, Y 27%"}, {"frequency_cm-1": 142, "symmetry": "A2u (∥ c)", "relative_intensity": 2, "raman_active": false, "kinetic_energy": "Cu 73%, Y 25%"}, {"frequency_cm-1": 161, "symmetry": "Eg", "relative_intensity": null, "raman_active": true, "kinetic_energy": "Y 99%"}, {"frequency_cm-1": 265, "symmetry": "A2u (∥ c)", "relative_intensity": 64, "raman_active": false, "kinetic_energy": "O 81%"}, {"frequency_cm-1": 269, "symmetry": "B2u", "relative_intensity": null, "raman_active": false, "kinetic_energy": "O 100%"}, {"frequency_cm-1": 291, "symmetry": "A1g", "relative_intensity": null, "raman_active": true, "kinetic_energy": "Y 100%"}, {"frequency_cm-1": 294, "symmetry": "Eu (⊥ c)", "relative_intensity": 100, "raman_active": false, "kinetic_energy": "O 77%, Cu 22%"}, {"frequency_cm-1": 355, "symmetry": "B1g", "relative_intensity": null, "raman_active": true, "kinetic_energy": "O 100%"}, {"frequency_cm-1": 367, "symmetry": "Eu (⊥ c)", "relative_intensity": 82, "raman_active": false, "kinetic_energy": "O 82%"}, {"frequency_cm-1": 528, "symmetry": "A2u (∥ c)", "relative_intensity": 16, "raman_active": false, "kinetic_energy": "O 96%"}, {"frequency_cm-1": 536, "symmetry": "Eg", "relative_intensity": null, "raman_active": true, "kinetic_energy": "O 99%"}, {"frequency_cm-1": 596, "symmetry": "Eu (⊥ c)", "relative_intensity": 81, "raman_active": false, "kinetic_energy": "O 86%", "motion": "stretches Cu–O"}]}, "structure": {"cell": {"a": 3.845, "c": 11.627}, "sites": [["Y", "4e", 0, 0, 0.3488], ["Cu", "2a", 0, 0, 0], ["O", "4c", 0, 0.5, 0], ["O", "4d", 0, 0.5, 0.25]], "relaxed_in": "r²SCAN", "starting_structure": "a calculated one from the Open Quantum Materials Database"}, "ground_state": {"method": "r²SCAN", "program": "dft", "energy_above_hull_meV_per_atom": 31, "magnetic_order": "antiferromagnetic"}, "notes_on_the_results": {"notes": ["By symmetry, the optical modes are A1g + B1g + 2Eg, seen in Raman spectra alone; 3A2u + 4Eu, seen in infrared spectra alone; and B2u, seen in neither.", "The second strongest line, at 367 cm⁻¹, is 82% as strong as the strongest, so a small error could make them change places.", "The Born charges, as means over directions and each element's atoms, are 3.82 for Y, 1.90 for Cu and −2.38 for O. A line's dipole needn't follow from the mean Born charges, since their principal values run from 0.56 to 2.57 for Cu and from −3.05 to −1.73 for O.", "The remaining notes are on the crystal's structure and ground state.", "Another structure of this formula, one from the Materials Project in space group Cmce, lies 11 meV per atom below the crystal.", "Without a U, the gap in r²SCAN of a compound with moments on an open d shell can be several times too narrow."]}, "run_times": {"this_property": ["r²SCAN finite-difference Γ-point phonons with their ground state (14 atoms, 128 k-points, spin-polarised): 6.6 min on 16 vCPUs (AMD EPYC).", "r²SCAN single point with Berry-phase polarisation, 10 runs (14 atoms, 7×7×7 k-mesh, spin-polarised): 40 s to 3.1 min each on 16 vCPUs (AMD EPYC), summing to 18 min.", "HSE06 single point (14 atoms, 48 k-points, spin-polarised): 36 s on 16 vCPUs (AMD EPYC).", "HSE06 DFPT permittivity and Born charges with their ground state (14 atoms, 48 k-points, spin-polarised): 9.0 min on 32 vCPUs (AMD EPYC).", "Together these used 11 vCPU-hours."]}}